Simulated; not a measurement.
{"formula": "K2PaIrO6", "space_group": "Fm-3m", "property": "magnetic ground state among collinear orders", "method": {"name": "r²SCAN", "program": "The DFT code, and the DFT code for spin–orbit coupling, in r²SCAN's locally collinear form", "known_error": "On oxides and halides that come out as metals without a U in our tests, it told rightly whether a magnet has a net moment or is an antiferromagnet in 25 of 44, and gave moments to 32 of 38 that have no magnetic order. Its competing phases and elements may have used any of our builds. Put on one zero, their energies agreed within 0.13 meV per atom in nine of ten, but about one magnetic run in fifty ended in another state."}, "notes": ["The moments are spins alone, and a site's is that within a sphere whose radius is about 0.4 of its atom's shortest bond. That holds only a third to three quarters of a 4d or 5d ion's spin.", "The values with spin–orbit coupling rest on a further run, with no atom moved and the spins started along c. All the others leave it out.", "Few compounds of Pa have been made, so a missing competing phase is likelier than usual.", "Without a U, r²SCAN can turn an insulating oxide or halide with moments into a metal.", "The magnetic orders were compared without spin–orbit coupling, which is strong on Ir, and can change which is lowest.", "r²SCAN can give a metal moments that are too large, or that the real one lacks, and can choose the wrong order."], "caution": "Some of these results are doubtful; see the notes after them.", "structure": {"cell": {"a": 8.245}, "sites": [["K", "8c", 0.25, 0.25, 0.25], ["Pa", "4a", 0, 0, 0], ["Ir", "4b", 0.5, 0.5, 0.5], ["O", "24e", 0.2624, 0, 0]], "relaxed_in": "r²SCAN", "starting_structure": "a calculated one from the Alexandria database"}, "values": {"magnetic_order": "antiferromagnetic", "kind_of_order_is_decided_in_this_method": true, "net_moment_μB_per_formula_unit": 0.0, "site_moments_μB": {"Ir": [0.75, -0.75], "O": [0.1, -0.1]}, "with_spin_orbit": {"sizes_of_spin_moments_μB": {"Ir": 0.55}}, "without_it_on_the_same_k_points": {"sizes_of_spin_moments_μB": {"Ir": 0.76}}, "list_of_orders": [{"order": "parallel spins", "energy_meV_per_magnetic_atom": 0}, {"order": "spins opposed in 1/4 of the Ir–Ir pairs at 5.83 Å", "energy_meV_per_magnetic_atom": 4.1}, {"order": "the ground state's order (spins opposed in half of the Ir–Ir pairs at 5.83 Å)", "energy_meV_per_magnetic_atom": 11.2}, {"order": "spins opposed in 2/3 of the Ir–Ir pairs at 5.83 Å", "energy_meV_per_magnetic_atom": 55}]}, "ground_state": {"method": "r²SCAN", "program": "The DFT code, and the DFT code for spin–orbit coupling, in r²SCAN's locally collinear form", "energy_above_hull_meV_per_atom": 14}, "notes_on_the_results": {"notes": ["By their coarse meshes of k-points, the list's energies can be several meV off.", "Spins are opposed in half of the Ir–Ir pairs at 5.83 Å and in all at 8.25 Å. The spins form alternating (111) layers, 4.8 Å apart.", "This is the lowest state found from nine collinear starts. The list's distances and energies, per Ir, are from rougher runs with fewer k-points, on the structure relaxed from parallel spins. With the full k-points, and relaxed only where that promised a gain, this state lies 8.6 meV per Ir below parallel spins. Relaxing this order promised next to no gain, so its structure is the one to which the parallel start relaxed. The list leaves out the state without moments, which lies at +137.", "The Ir ions lie on a symmetry axis and, by a rough count from the net moment, may have their d level partly filled. Uniform strains that split it led to no clearly lower state, but no run started from a Jahn–Teller distortion that alternates from ion to ion. So r²SCAN could have missed a gap that needs such a distortion, or an order of the orbitals or charges.", "The run with the coupling was started afresh, and also from larger moments. The starts ended within 0.1 meV per atom of each other, and the first is given.", "With spin–orbit coupling, Ir's spin density can point many ways within each atom, and r²SCAN has no unique form for that. The run with it takes the locally collinear form, which follows the spin's direction at each point. The gap and Ir's spin can depend strongly on that choice, and on the code. The projected form, which is the DFT code's default and takes only the spin along one axis, tends to give narrower gaps, and the multicollinear form wider ones. None is known to be the most accurate.", "The integral of the spin density's size, whatever its direction, is 1.35 μB per formula unit with the coupling and 1.82 without it."]}}